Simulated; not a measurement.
{"step": "SiO* → O* + Si*", "face": "tetragonal MoSi₂(110)", "about": "Part of a network of reactions for the thermal atomic layer deposition of MoSi2 on itself. The slab was cut from the crystal at rev-vdW-DF2's lattice (a = 3.215, c = 7.867 Å), and is 6.8 Å thick, with its lowest 50% of atoms held and Mo and Si outermost. In rev-vdW-DF2 its surface energy is 8% above that of the lowest face that was tried, (112), at chemical potentials midway between those of the film's equilibria with its two neighbouring solids. In rev-vdW-DF2's tests of this slab with Cl, CO and an adatom, a finer k-mesh than the energies' moved an energy of adsorption by up to 0.005 eV (0.2%), a wider cell (where the site was the same) by 0.007 eV (0.3%), and more held layers by 0.04 eV (2.1%), where the percentages are of those energies' mean size. The film is taken to be this form of the crystal, though it may grow in another, or be amorphous.", "method": "Plane-wave PAW DFT in our DFT code. rev-vdW-DF2 made the structures and vibrations, from starts that learned potentials proposed, and r²SCAN+rVV10, optB88-vdW and RPBE are single points on those structures. optB88-vdW is close kin to rev-vdW-DF2, so their agreement shows little, and RPBE has no dispersion, so it binds large fragments too weakly. A star marks what is adsorbed. Each fragment is alone in its cell on a clean face, where a film that grows is crowded and rough. Energies are electronic, with no zero-point energy unless they say so. The slab is Mo28Si56, with its lowest 42 atoms held, in a cell of 1.25 nm² by 22.5 Å, with a dipole correction. Its k-mesh is 2×2 shifted for structures and 3×3 for energies, which are extrapolated from a Gaussian smearing of 0.2 eV. Each energy had a search for lower electronic states. rev-vdW-DF2's also tested for a magnet, and the other methods have spin only where it found one. Wavenumbers are with the slab held still, so by the reduced mass the stretch of a bond to one of its atoms is too low, by up to about half where that atom is much the lighter. Reactants and products are each at their lowest found, and apart, from runs that aren't among those timed here. Free molecules and solids were relaxed in rev-vdW-DF2 too, in cells and meshes of their own, and each method has one cutoff for them and the slab. Atoms count as bonded within 1.22 times the sum of their covalent radii plus 0.1 Å, and hollows of different stacking aren't told apart.", "search": "The learned potential PET-MAD began 18 scans and 40 guesses with the bonds half made, and refined the lowest, which it also tried at 24 other places. Another learned potential climbed from 32 copies of the lowest tops. DFT tried 3 of the lowest paths, and a lower one may exist. Moves between sites and conformers are taken to be faster than the step. One calculator jumped between all these structures, which is the likely cause of any warning on its trajectory's energy.", "known_errors": ["Against 15 barriers of small molecules on Ru, Rh, Ir and NiAl, derived from measurements (three are those of functionals that match molecular beams, one of them RPBE), the mean absolute error was 0.41 eV (46% of the mean size) in rev-vdW-DF2, 0.50 (55%) in r²SCAN+rVV10, 0.35 (39%) in optB88-vdW and 0.16 (18%) in RPBE. On average rev-vdW-DF2 put the 7 from the gas 0.56 eV (77%) too low, the 5 splittings on the surface 0.29 eV (31%) too low and the 3 recombinations 0.28 eV (22%) too high. In rev-vdW-DF2, 29 differences between them of over 0.2 eV (0.87 on average) were 58% off, and 86% had the right sign. So rev-vdW-DF2 missed our pass mark (0.2 eV and 25%, with differences under 50% off and 85% right in sign). RPBE met it. Trends between faces are barely tested. No measured case had a halogen, a precursor or a large ligand, or was on Mo or a silicide.", "No measured case had B, Si, P, a bare cluster or a C–C scission, and the error in an energy of formation grows with each atom.", "A random 162 steps were searched again on PET-MAD alone, about three times as hard and from another seed. In rev-vdW-DF2 its top was over 0.1 eV lower (about 14% of a typical barrier) in 24, and that much higher in 11. Only 10 of the lower ones were converged saddles that lead to the products, and those were at most 0.5 eV lower.", "As a test of the program alone, VASP made r²SCAN+rVV10 single points on the same structures for 1099 steps of smaller fragments without spin. Its barriers differed from our DFT code's by a mean 0.004 eV (0.6% of their mean size), and by at most 0.03."], "outcome": "The top is a saddle that was converged on DFT's forces, with a negative curvature along its mode. DFT relaxations from its two sides gave the structures before and after it. Those could stop at 0.05 eV/Å, so either may be a shelf and no true minimum.", "top_above_the_reactants_eV": {"rev-vdW-DF2": 0.29, "r²SCAN+rVV10": 0.28, "optB88-vdW": 0.29, "RPBE": 0.25, "range": "0.04 eV, 14% of their mean size (0.01 eV without RPBE)"}, "top_above_the_free_molecule_eV": {"rev-vdW-DF2": -2.12, "r²SCAN+rVV10": -2.4, "optB88-vdW": -2.04, "RPBE": -1.47, "range": "0.93 eV, 46% of their mean size (0.36 eV without RPBE)", "signs": "agree"}, "reaction_energy_eV": {"rev-vdW-DF2": -0.46, "r²SCAN+rVV10": -0.59, "optB88-vdW": -0.44, "RPBE": -0.5, "range": "0.15 eV, 30% of their mean size (0.15 eV without RPBE)", "signs": "agree"}, "rates": {"about": "By transition-state theory, at kT/h over the highest in free energy of the top and the two sides, with no tunnelling, diffusion or count of equivalent paths. Where two fragments meet, a constant is per site, and is to be multiplied by both coverages. The adsorbate's atoms vibrate harmonically on a rigid slab, with imaginary modes and those under 50 cm⁻¹ raised to that, which understates the entropy of what is loosely bound.", "°C": [200, 300, 400], "forward": {"rev-vdW-DF2_zero_point_change_to_the_top_eV": -0.02, "rev-vdW-DF2_prefactor_over_the_top_at_300_°C_per_s": "5.0e+12", "log10_rate_constant_per_s": {"rev-vdW-DF2": [9.8, 10.4, 10.7], "r²SCAN+rVV10": [9.9, 10.4, 10.7], "optB88-vdW": [9.8, 10.3, 10.7], "RPBE": [10.2, 10.7, 11.0], "range": [0.4, 0.4, 0.3], "range_without_RPBE": [0.1, 0.1, 0.0]}}, "backward": {"rev-vdW-DF2_zero_point_change_to_the_top_eV": -0.01, "rev-vdW-DF2_prefactor_over_the_top_at_300_°C_per_s": "3.6e+12", "log10_rate_constant_per_s": {"rev-vdW-DF2": [4.7, 6.1, 7.1], "r²SCAN+rVV10": [3.3, 5.0, 6.1], "optB88-vdW": [4.9, 6.2, 7.2], "RPBE": [4.7, 6.1, 7.1], "range": [1.6, 1.2, 1.1], "range_without_RPBE": [1.6, 1.2, 1.1]}}, "from_the_gas": {"about": "Of an ideal gas that is trapped at every collision, and then either leaves or takes this step, on 15 sites a nm².", "collisions_per_site_and_s_at_10_Pa": [12000.0, 11000.0, 10000.0], "log10_chance_per_collision": {"rev-vdW-DF2": [0.0, 0.0, 0.0], "r²SCAN+rVV10": [0.0, 0.0, 0.0], "optB88-vdW": [0.0, 0.0, 0.0], "RPBE": [0.0, 0.0, 0.0], "range": [0.0, 0.0, 0.0], "range_without_RPBE": [0.0, 0.0, 0.0]}}}, "in_rev-vdW-DF2": {"apart": {"SiO*": "O to 1 Mo and 1 Si; Si to 1 Mo and 1 Si", "O*": "O to 1 Mo and 2 Si", "Si*": "Si to 2 Mo and 2 Si"}, "along_the_path": {"before": {"eV_against_the_top_on_the_structures_mesh": -0.29, "parting_O1–Si2_Å": 1.78, "bonded": "O to 1 Mo and 1 Si; Si to 1 Mo and 2 Si"}, "top": {"eV_against_the_top_on_the_structures_mesh": 0.0, "parting_O1–Si2_Å": 2.34, "bonded": "O to 1 Mo and 1 Si; Si to 1 Mo and 2 Si"}, "after": {"eV_against_the_top_on_the_structures_mesh": -0.34, "parting_O1–Si2_Å": 3.6, "bonded": "O to 1 Mo and 2 Si; Si to 2 Mo and 2 Si"}}, "at_the_top": {"bonds_to_the_slab_Å": {"O1–Si(s)": [1.7], "O1–Mo(s)": [2.17], "Si2–Si(s)": [2.29, 2.42], "Si2–Mo(s)": [2.63]}, "bader_charge_e": -1.12, "bader_charges_e": {"O1": -1.38, "Si2": 0.26}, "work_function_eV": {"clean": 4.45, "with_it": 4.72}, "d_band_centre_of_the_bonded_atoms_when_clean_eV": -0.11, "largest_move_of_a_slab_atom_Å": 0.3, "wavenumbers_cm-1": "142i 213 255 326 344 557", "structure_Å": "O1 0.00 0.00 1.45; Si2 -2.30 0.27 1.78; Si(s) 0.71 0.97 0.25; Mo(s) -1.07 -1.18 -0.03; Si(s) -3.75 -0.71 0.10; Si(s) -1.91 1.61 -0.04"}}, "notes": ["No barrier was sought between the gas and its adsorbed state."], "run_times": ["a search for a fragment's poses with the learned potential PET-MAD (86 atoms): 501 s on 16 vCPUs (Intel Xeon).", "a search for a step's saddles with the learned potential PET-MAD (86 atoms): 723 s on 16 vCPUs (AMD EPYC).", "rev-vdW-DF2 search for a saddle and its ends in our DFT code, with the learned potential PET-MAD choosing the steps (86 atoms): 552 s on 16 vCPUs (AMD EPYC).", "rev-vdW-DF2 relaxation of a slab in our DFT code (84 atoms): 23 s on 16 vCPUs (AMD EPYC).", "rev-vdW-DF2 single point on a slab in our DFT code, with a search for lower electronic states, 3 runs (84 to 86 atoms): 35 to 324 s each on 16 vCPUs (AMD EPYC, Intel Xeon).", "r²SCAN+rVV10 single point on a slab in our DFT code, with a search for lower electronic states, 2 runs (84 to 86 atoms): 211 to 251 s each on 16 vCPUs (Intel Xeon).", "optB88-vdW single point on a slab in our DFT code, with a search for lower electronic states, 2 runs (84 to 86 atoms): 50 to 63 s each on 16 vCPUs (AMD EPYC, Intel Xeon).", "RPBE single point on a slab in our DFT code, with a search for lower electronic states, 2 runs (84 to 86 atoms): 55 to 101 s each on 16 vCPUs (Intel Xeon).", "searches for saddles and their ends with a learned potential, and not DFT (86 atoms): 10 s on one shared H100.", "rev-vdW-DF2 force constants of an adsorbate by finite differences in our DFT code (86 atoms): 234 s on 16 vCPUs (Intel Xeon)."]}